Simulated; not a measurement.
{"formula": "Y2Ga3Al2", "space_group": "Cmcm", "property": "plasma frequency and Fermi velocity", "method": {"name": "r²SCAN", "program": "The DFT code and BoltzTraP2 26.3.1", "known_error": "In our tests on 28 metals, its plasma frequencies missed the measured ones by 13% in the median and were mostly too high, most of all in the magnets Fe and FeSn, at 1.7 and 2.6 times the measured."}, "notes": ["BoltzTraP2 interpolated the bands from 2352 irreducible k-points. The sums over the Fermi surface are at 300 K, without spin–orbit coupling. The plasma frequency is Drude's, unscreened. All electrons are taken to have one mean free path λ, which isn't calculated. Correlations that make electrons heavier are left out."], "structure": {"cell": {"a": 4.271, "b": 18.228, "c": 7.204}, "sites": [["Y", "4c", 0, 0.0528, 0.25], ["Y", "4c", 0, 0.8468, 0.25], ["Ga", "4c", 0, 0.2254, 0.25], ["Ga", "8f", 0, 0.441, 0.0748], ["Al", "8f", 0, 0.3128, 0.5587]], "relaxed_in": "r²SCAN", "starting_structure": "a calculated one from the Alexandria database"}, "values": {"plasma_frequency_eV": 3.75, "rms_fermi_velocity_1e5_m_per_s": 4.54, "resistivity_times_mean_free_path_1e-16_ohm_m2": 16.5, "lowest_plasma_frequency_eV": 2.33, "highest_plasma_frequency_eV": 4.86, "resistivity_times_mean_free_path_along_best_axis_1e-16_ohm_m2": 10.1, "resistivity_times_mean_free_path_along_worst_axis_1e-16_ohm_m2": 40.1}, "ground_state": {"method": "r²SCAN", "program": "dft", "energy_above_hull_meV_per_atom": 74, "magnetic_order": "none"}, "notes_on_the_results": {"notes": ["The plasma frequency is 4.86 eV along c, 3.63 along a and 2.33 along b, with a root mean square of 3.75. On their own k-mesh, these sums have 0.52 states per eV and atom at the Fermi level.", "The resistivity times λ is 10.1 × 10⁻¹⁶ Ω m² along c, 17.4 along a and 40.1 along b, with a harmonic mean of 16.5."]}, "run_times": {"this_property": ["r²SCAN single point with band energies, 10 runs (14 atoms, 162 k-points): from 11 s (bands at 351 k-points) to 45 s (bands at 1,176 k-points) on 16 vCPUs (AMD EPYC), summing to 3.8 min.", "BoltzTraP2, band interpolation and Boltzmann transport, 5 runs (14 atoms): from 3 s (6 bands, 80 irreducible k-points) to 37 s (7 bands, 2,352 irreducible k-points) on 4 vCPUs (AMD EPYC), summing to 56 s.", "Together these used 65 vCPU-minutes."]}}